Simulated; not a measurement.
{"formula": "SrP4", "space_group": "P2_1/c", "property": "Bader charges", "method": {"name": "r²SCAN+rVV10, with Bader's analysis of the density", "program": "our DFT code", "known_error": "In our tests on over 100 crystals, our DFT code's and VASP's mean charges of an element differed by 0.01 e in the median, and by about 0.3 e at most, in perchlorates, where our DFT code's match a calculation with all the electrons."}, "notes": ["Sites are numbered by element in the order of the structure's list, and are given only where an element's atoms differ by 0.05 e or more.", "A Bader charge is not an oxidation state: in a salt it's usually smaller, and in an alloy it also counts how the atoms share the space.", "Our own script averages the atoms' charges, and gives any maximum of the density on a bond between two like atoms of a non-metal or metalloid to those atoms."], "caution": "The crystal's structure or ground state is in some doubt; see the notes after the results.", "structure": {"cell": {"a": 6.064, "b": 5.286, "c": 7.908, "beta": 98.25}, "sites": [["Sr", "2a", 0, 0, 0], ["P", "4e", 0.3051, 0.2032, 0.7635], ["P", "4e", 0.4076, 0.5907, 0.102]], "relaxed_in": "r²SCAN+rVV10", "starting_structure": "a calculated one from the Alexandria database"}, "values": {"mean_charges_e": {"Sr": 1.5, "P": -0.37}, "charges_of_unlike_sites_e": {"P1": -0.56, "P2": -0.18}, "mean_basin_volumes_Å3": {"Sr": 20.4, "P": 26.2}}, "ground_state": {"method": "r²SCAN+rVV10", "program": "our DFT code", "energy_above_hull_meV_per_atom": 81, "magnetic_order": "none"}, "notes_on_the_results": {"notes": ["The remaining notes are on the crystal's structure and ground state.", "In r²SCAN+rVV10, a gap as narrow as this crystal's is often half the real one, or less."]}, "run_times": {"this_property": ["Our DFT code, r²SCAN+rVV10 single point with Bader charges (10 atoms, 150 k-points): 22 s on 4 vCPUs (AMD EPYC)."]}}